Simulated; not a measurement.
{"formula": "AmTe2O5Br", "space_group": "I4/mmm", "property": "effective masses", "method": {"name": "r²SCAN+rVV10 without spin–orbit coupling or phonons, as the bare bands' conductivity masses, averaged over each edge's carriers at 300 K", "program": "The DFT code and BoltzTraP2 26.3.1", "known_error": "We have no test on magnets or on bands as narrow as its electrons', whose masses depend strongly on the functional, and whose real carriers often hop as small polarons."}, "notes": ["A carrier's mass is the harmonic mean over directions.", "The distance to the next band is the least at one k-point, among the states within 0.1 eV of the edge.", "The moments are held in their order, which a real crystal may have lost at 300 K. Another order, even of nearly the same energy, can halve or double a heavy mass.", "Values are capped at 50 mₑ. A heavier mass is only rough, and the interpolation's noise can make it far too light.", "In reality an actinide's 5f bands are much changed by spin–orbit coupling and by correlation, which are left out, so the figures for any edge that is made of them are only a rough guide.", "Coordinates of k are in the reciprocal axes of the conventional cell.", "The remaining notes are on the crystal's structure and ground state.", "Nearly all the compounds of Am from which the hull is built are copies of like elements' compounds, so a missing competing phase is likelier than usual.", "A partly filled 5f shell has several states in r²SCAN, and a calculation can end in one that is up to 0.1 eV per atom above the lowest, with another gap and another ranking of the magnetic orders. In our tests against measurement, r²SCAN bound trivalent americium too weakly, by about 0.8 eV for each Am atom, and tetravalent by 0.4. So it can make americium divalent where it really isn't.", "The ground state's moments on americium are the spins alone, without the orbital moments that spin–orbit coupling brings. In trivalent americium, the usual kind, the orbital moment cancels the spin, so americium may really have no moment.", "r²SCAN puts the filled 5f levels of americium too high and the empty ones too low, so the real gap may be much wider than r²SCAN's, as it was by 1.5 to 2 eV in our tests of three dioxides.", "The ground state's two gaps alone don't show whether spin–orbit coupling has inverted the bands.", "With spin–orbit coupling a gap in r²SCAN+rVV10 is usually too narrow, unless the bands are inverted, so it needn't be nearer the real one than the gap without.", "r²SCAN+rVV10 can choose the wrong magnetic order, or give one to a crystal that really has none."], "caution": "Some of these results are doubtful; see the notes after them.", "values": {"electron_mass_mₑ": 8.9, "electron_masses_by_direction_mₑ": {"in the ab plane": 6.0, "along c": "over 50"}, "electron_density_of_states_mass_mₑ": 8.1, "effective_density_of_conduction_states_at_300_K_per_cm3": 5.8e+20, "conduction_bottom_at": "zone-boundary point k = (0.5, 0.5, 0)", "distance_to_the_next_conduction_band_of_its_spin_eV": 1.63, "hole_mass_mₑ": 2.9, "hole_masses_by_direction_mₑ": {"in the ab plane": 1.9, "along c": "over 50"}, "hole_density_of_states_mass_mₑ": 7.1, "effective_density_of_valence_states_at_300_K_per_cm3": 4.7e+20, "valence_top_at": "zone-boundary point k = (0.5, 0, 0.5)", "distance_to_the_next_valence_band_of_its_spin_eV": 0.15}, "structure": {"cell": {"a": 5.397, "c": 18.525}, "sites": [["Am", "4d", 0, 0.5, 0.25], ["Te", "4e", 0, 0, 0.1055], ["Te", "4e", 0, 0, 0.3727], ["Br", "4c", 0, 0.5, 0], ["O", "4e", 0, 0, 0.2695], ["O", "16m", 0.2329, 0.2329, 0.1574]], "relaxed_in": "r²SCAN+rVV10", "starting_structure": "a guess, made by putting other elements into another crystal's structure, with its cell estimated from like compounds, by learned potentials and a fit to DFT's volumes"}, "ground_state": {"method": "r²SCAN+rVV10", "program": "dft", "energy_above_hull_meV_per_atom": 0, "magnetic_order": "antiferromagnetic"}, "notes_on_the_results": {"notes": ["Electrons, whose edge lies at the zone-boundary point k = (0.5, 0.5, 0): 5.95 mₑ in the ab plane and 5000 along c, with a harmonic mean of 8.92. Their density-of-states mass, with all bands and valleys, is 8.07 mₑ. At the edge's own wavevector, the next band of its spin lies 2.26 eV higher. Among the states within 0.1 eV of the edge, that vertical distance falls to about 1.63 eV.", "Holes, whose edge lies at the zone-boundary point k = (0.5, 0, 0.5): 1.94 mₑ in the ab plane and 290 along c, with a harmonic mean of 2.90. Their density-of-states mass, with all bands and valleys, is 7.08 mₑ. At the edge's own wavevector, the next band of its spin lies 0.40 eV lower. Among the states within 0.1 eV of the edge, that vertical distance falls to about 0.15 eV.", "The gap of these bands, 0.45 eV, is well under HSE06's, 3.01, so their edges may be other states than the real ones, or have other shapes."]}, "run_times": {"this_property": ["r²SCAN+rVV10 single point with band energies, 6 runs (18 atoms, 147 k-points, spin-polarised): from 26 s (bands at 30 k-points) to 5.3 min (bands at 320 k-points) on 16 vCPUs, summing to 14 min.", "BoltzTraP2, band interpolation and Boltzmann transport (18 atoms, 8 bands, 236 irreducible k-points): 5 s on 4 vCPUs (Intel Xeon).", "Together these used 3.7 vCPU-hours."]}}